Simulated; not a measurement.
{"formula": "Mn2ScO5", "space_group": "Pbam", "property": "orbital make-up of the electronic states", "method": {"name": "r²SCAN+U (U = 1.7 eV on Mn), with Löwdin's projections of the states", "program": "our DFT code", "known_error": "In our tests on eleven compounds of Cr to Ni, VASP's U, which acts on other orbitals than our DFT code's, gave the d states 1 to 9 points more of the valence edge, in one made the lowest empty state another band's, and moved the d states' centre up by up to 0.4 eV and the anion's p down by up to 0.6 in the five where those were compared, while another choice of orbitals often changes a share by 10 to 60% of itself."}, "notes": ["Our DFT code projects the states on free atoms' orbitals, made orthogonal by Löwdin's method, and our own script averages over energy, so counts and shares are approximate.", "A shell's centre is the mean energy of the middle 80% of its filled states, over all its element's atoms, and its marks are the means around their 10% and 90% points. Its count includes its share of the bonds, so a formally empty shell has one too.", "What a shell has below the lowest energy that is counted, as in the 2s bands of N, O and F, is left out, so its count can be short.", "Energies are from the valence-band top, and states are counted down to −12 eV. A shell may have gaps between its marks, so its centre is a mean and needn't be a level. Weight in a distant band can pull a mark far out, and the centre too.", "The U lowers the filled states of the shell that it acts on and raises the empty ones, so these figures depend on its size.", "The shares of the highest filled and the lowest empty state are means over any states that are degenerate with them. Those within 0.3 eV can differ, since a flatter band nearby can outweigh that state.", "The rest of the states lies in shells that aren't named, such as most elements' outer s, or in no orbital, as between the atoms. Most metals' empty p shells aren't projected on, so their neighbours' counts and shares take in part of that weight.", "The d shell of Sc is wide enough to take in part of the neighbours' states, so its weight in the filled states can be too high.", "The remaining notes are on the crystal's structure and ground state.", "In our tests on oxides, the gap in r²SCAN with a U missed measured ones by 0.5 eV on average, and was about as often too wide as too narrow.", "r²SCAN+U can choose the wrong magnetic order, or give one to a crystal that really has none."], "caution": "The crystal's structure or ground state is in some doubt; see the notes after the results.", "structure": {"cell": {"a": 7.17, "b": 8.123, "c": 5.606}, "sites": [["Mn", "4e", 0, 0, 0.2471], ["Mn", "4g", 0.0916, 0.3443, 0], ["Sc", "4h", 0.1459, 0.6604, 0.5], ["O", "4f", 0, 0.5, 0.2385], ["O", "4g", 0.1381, 0.9094, 0], ["O", "4h", 0.1585, 0.9273, 0.5], ["O", "8i", 0.1332, 0.1987, 0.2601]], "relaxed_in": "r²SCAN+U (U = 1.7 eV on Mn)", "starting_structure": "a calculated one from the Materials Project"}, "values": {"filled_shells": {"Mn 3d": {"electrons_per_atom": 4.8, "centre_eV": -4.05, "lower_mark_eV": -6.3, "upper_mark_eV": -1.4}, "Sc 3d": {"electrons_per_atom": 1.1, "centre_eV": -3.74, "lower_mark_eV": -5.9, "upper_mark_eV": -1.7}, "O 2p": {"electrons_per_atom": 5.0, "centre_eV": -3.54, "lower_mark_eV": -5.9, "upper_mark_eV": -1.4}}, "shares_within_0.3_eV_of_the_valence_band_top_percent": {"O 2p": 54, "Mn 3d": 40, "Sc 3d": 1, "the rest": 5}, "shares_within_0.3_eV_of_the_conduction_band_bottom_percent": {"Mn 3d": 56, "O 2p": 28, "Sc 3d": 7, "the rest": 8}, "shares_of_the_highest_filled_state_percent": {"O 2p": 56, "Mn 3d": 38, "Sc 3d": 1, "the rest": 4}, "shares_of_the_lowest_empty_state_percent": {"Mn 3d": 59, "O 2p": 24, "Sc 3d": 8, "the rest": 9}}, "ground_state": {"method": "r²SCAN+U", "program": "our DFT code", "energy_above_hull_meV_per_atom": 8, "magnetic_order": "antiferromagnetic"}, "notes_on_the_results": {"notes": ["The remaining notes are on the crystal's structure and ground state.", "Learned potentials relaxed some other structures of this formula and put them higher, and DFT didn't calculate them, so one may still be lower.", "The electrons with a U may settle in several states, and this is the lowest that a search found in this cell."]}, "run_times": {"this_property": ["Our DFT code, r²SCAN+U single point with density of states (32 atoms, 60 k-points, 560-point k-mesh for the density of states, spin-polarised): 3.2 min on 16 vCPUs (AMD EPYC)."]}}